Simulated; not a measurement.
{"material": "amorphous SiO₂/largely crystalline HfO₂ with an oxide layer of 75% Sn and 25% Ti", "family": "dipole layers between amorphous silica and largely crystalline hafnia", "design": {"dopant": "Ti", "codopant": "Sn", "share": 75}, "added_cations_1e14_per_cm2": {"Sn": 5.44, "Ti": 1.81}, "method": "Learned potentials made this structure. NEP89 quenched the two films, and PET-MAD relaxed them, and then, with every mass set to 25 u, melted the middle of the stack at 5000 K, held it at 3200 K for 4.5 ps, cooled it to 1400 K in 9 ps and then to 100 K, and relaxed it. r²SCAN at 500 eV (PAW, Γ point, dipole correction) then relaxed it for up to 12 steps, towards 0.12 eV/Å. Atoms tagged 0 stayed where the potentials put them, and those tagged 2 moved as one body. The undoped stacks' and crystalline oxides' values were calculated beforehand in the DFT code, with the same PAW files. A threshold shift is the vacuum step of a blank, which is the same stack with a layer of HfO₂, less this stack's.", "check_against_measurements": "This method missed its check: for six elements, differences between mean shifts were 0.32 V off, where 0.25 was allowed and predicting no change gives 0.44. That supports a large change's direction, and not its size. The other quantities are unchecked. No measured shift was compared for Sn. Measured with Ti alone, in other stacks: about +0.25 V for 1 nm of its oxide (Maeng et al., Applied Physics Letters 96, 082905, 2010).", "limits": "There is no silicon channel, gate metal or fixed charge, and the layer was put at the interface by hand. The potentials have no explicit long-range electrostatics. PET-MAD's energies favour large dipoles more than r²SCAN's do, so it probably exaggerates differences between layers. The slab's free faces can set its gap. The melt's height is fixed by an assumed volume for each oxide, which the added thickness mostly repeats.", "note": "This is one small glass. Its step scatters from glass to glass by 0.6 to 1.2 V, depending on the layer, so only the mean of many is a prediction. A state's shares are as the DFT code divides it among the atoms, and another division would give other shares.", "zero_of_the_shifts": "The blank only adds HfO₂ to HfO₂, which should shift nothing, yet its vacuum step lies 0.26 ± 0.05 V from that of the stack with no layer, for an unknown cause. So the zero of these shifts is unsure by about that much, and those from the blank were mostly more negative than the measured ones. This layer's mean shift is negative from the blank and positive from the stack with no layer, so the calculation doesn't show which way it moves a threshold.", "threshold_shift_of_all_cells_V": {"mean": -0.177, "standard_error": 0.064, "cells": 120, "mean_from_the_stack_with_no_layer": 0.059}, "r2SCAN": {"vacuum_step_hafnia_less_silica_eV": -1.628, "slab_gap_eV": 3.018, "highest_filled_state_shares": {"O": 0.96, "Si": 0.04, "Hf": 0.0, "Sn": 0.0, "Ti": 0.0}, "lowest_empty_state_shares": {"O": 0.37, "Si": 0.02, "Hf": 0.02, "Sn": 0.2, "Ti": 0.38}, "threshold_shift_V": 0.205, "largest_force_left_eV_per_angstrom": 0.842, "dopants": {"Sn": {"effective_coordination_number": 5.22, "oxygen_bond_angstrom": 2.054, "share_of_its_oxygens_on_Si": 0.29, "share_of_its_oxygens_on_Hf": 0.57}, "Ti": {"effective_coordination_number": 4.09, "oxygen_bond_angstrom": 1.866, "share_of_its_oxygens_on_Si": 0.25, "share_of_its_oxygens_on_Hf": 0.5}}, "Si_O_Si_bridges": 41, "oxygens_on_one_Si": 14, "O_O_bonds": 0}, "structure_from_the_learned_potentials": {"cell_angstrom": [10.5, 10.5, 29.0], "elements": "O O Si O O O O O O Si Si O Si Si Si O O O Si O O O Si O O O Si Si O O Si O O O Si O Si O O Si O O O O O Si O Si O Si Si O O Si Si Si O O O O O Si O O O O Si Si O O O O Hf Hf O Hf O O Hf O Hf O O Hf Hf O Hf O Hf O O O O O O Hf O O O O O Hf O Hf O O Hf Hf O O Hf O O O O O O O O O Hf O O O O Hf O O Hf Hf Hf O O Hf O Hf Hf O O O O O Hf O Sn O O O Sn O O O O Ti O O O O O O O Sn Sn O Sn Ti O Sn", "tags": "100001000111110101000100000111101001000111011101100111001001000100101010111212121111222121222211111122111121212122212122121122121111222222221122111111111111111111111111", "positions_angstrom": [[5.258, 4.637, 10.016], [2.27, 1.735, 8.273], [4.449, 5.534, 6.076], [8.019, 7.15, 5.083], [8.524, 3.012, 6.307], [9.644, 6.036, 9.983], [5.318, 6.712, 5.335], [0.569, 9.319, 8.523], [6.514, 10.289, 7.573], [2.048, 0.679, 9.49], [1.378, 7.17, 12.249], [5.913, 8.592, 9.679], [2.581, 10.273, 15.208], [1.52, 10.436, 12.355], [6.81, 8.898, 8.391], [8.712, 2.249, 13.617], [5.598, 1.404, 5.71], [8.339, 9.055, 9.001], [6.651, 0.181, 5.975], [6.735, 7.722, 7.281], [9.37, 0.597, 7.727], [1.187, 9.526, 15.625], [8.494, 4.187, 7.42], [1.124, 5.967, 8.198], [9.398, 8.479, 6.774], [2.342, 7.92, 7.052], [1.857, 1.486, 6.685], [10.295, 2.843, 9.784], [2.412, 0.416, 11.044], [4.654, 4.591, 12.493], [9.146, 1.466, 12.278], [7.057, 4.287, 8.12], [1.752, 3.554, 14.006], [2.818, 5.676, 5.982], [5.484, 4.293, 8.465], [10.192, 3.242, 20.007], [4.62, 2.615, 6.208], [8.17, 0.663, 5.538], [8.886, 5.684, 7.004], [6.193, 8.287, 11.25], [0.064, 0.649, 12.438], [5.265, 6.964, 11.618], [1.88, 10.378, 6.453], [2.65, 6.682, 13.211], [9.248, 2.545, 11.017], [0.706, 5.63, 9.737], [4.791, 5.529, 7.671], [7.143, 8.787, 15.098], [7.735, 7.966, 11.592], [1.972, 9.331, 7.687], [1.638, 6.504, 6.732], [7.206, 5.112, 11.713], [2.35, 0.34, 13.685], [5.604, 5.33, 11.448], [9.27, 1.555, 6.403], [6.573, 7.714, 5.661], [1.618, 6.532, 10.759], [0.367, 1.914, 6.126], [4.869, 4.063, 5.476], [7.962, 0.339, 12.07], [4.868, 2.918, 7.81], [9.285, 6.987, 6.122], [3.149, 9.836, 8.679], [5.883, 1.682, 12.994], [9.59, 3.572, 8.448], [6.321, 9.27, 5.188], [6.558, 0.211, 12.909], [9.541, 9.507, 8.03], [0.512, 1.362, 9.742], [3.066, 2.214, 5.888], [0.873, 4.043, 10.134], [0.346, 6.641, 5.73], [3.147, 1.577, 18.316], [8.388, 4.55, 19.756], [8.612, 3.332, 18.102], [3.158, 0.715, 22.38], [9.442, 8.866, 17.843], [8.408, 9.806, 21.901], [5.019, 9.628, 19.755], [6.657, 7.401, 23.914], [8.441, 9.703, 19.735], [10.111, 0.509, 20.22], [10.097, 5.738, 20.258], [6.405, 7.006, 18.062], [10.158, 5.962, 22.391], [3.154, 4.588, 23.865], [8.412, 3.298, 23.487], [4.694, 8.181, 18.274], [4.91, 8.549, 23.485], [1.425, 5.786, 18.432], [1.41, 7.078, 22.099], [4.907, 1.833, 22.094], [4.909, 7.08, 22.096], [3.156, 9.838, 23.848], [8.762, 9.0, 15.028], [10.29, 7.11, 18.676], [1.53, 8.24, 18.274], [6.226, 7.77, 14.172], [6.667, 10.245, 14.485], [10.168, 8.423, 20.18], [10.157, 7.4, 23.914], [3.158, 5.961, 22.391], [3.238, 0.456, 20.103], [1.452, 4.282, 19.773], [5.068, 0.595, 18.267], [3.184, 3.124, 19.814], [6.657, 5.965, 22.388], [10.167, 1.818, 18.564], [10.162, 2.148, 23.908], [6.826, 8.264, 16.595], [8.408, 8.552, 23.486], [4.796, 3.083, 17.842], [8.413, 4.557, 21.908], [1.412, 1.832, 22.089], [1.404, 9.804, 21.901], [6.705, 0.326, 20.296], [6.66, 9.844, 23.857], [6.903, 8.405, 19.508], [4.914, 9.805, 21.902], [10.163, 4.59, 23.865], [1.442, 9.597, 19.838], [3.158, 2.145, 23.914], [6.63, 3.155, 19.7], [1.399, 2.98, 18.02], [4.904, 4.554, 21.908], [4.908, 3.297, 23.489], [7.73, 4.682, 14.489], [6.659, 4.591, 23.859], [1.101, 3.194, 15.889], [4.893, 4.302, 19.767], [9.932, 9.987, 16.267], [3.174, 5.639, 20.328], [8.407, 7.081, 22.097], [10.16, 0.713, 22.381], [6.658, 2.151, 23.91], [1.408, 8.548, 23.486], [6.658, 0.715, 22.382], [3.161, 7.398, 23.917], [10.158, 9.842, 23.856], [8.41, 1.832, 22.094], [3.174, 8.485, 20.253], [1.334, 0.503, 18.398], [1.411, 3.297, 23.487], [1.408, 4.553, 21.906], [8.272, 4.424, 16.383], [2.915, 0.994, 16.244], [10.23, 4.519, 16.113], [8.533, 6.058, 18.192], [3.336, 4.675, 13.953], [5.669, 9.562, 12.127], [8.347, 0.686, 18.218], [10.317, 1.526, 16.393], [10.402, 6.649, 12.768], [4.667, 4.438, 16.536], [7.144, 2.539, 16.184], [1.402, 8.805, 12.225], [6.484, 5.223, 16.927], [2.864, 4.308, 16.243], [4.266, 6.177, 15.149], [6.59, 5.676, 20.118], [4.53, 5.687, 18.208], [6.842, 2.944, 14.17], [3.082, 7.048, 18.812], [3.706, 9.051, 14.992], [8.765, 6.32, 11.709], [4.398, 7.62, 14.132], [4.968, 3.619, 14.909], [6.673, 1.89, 18.087]]}, "structure_after_r2SCAN": {"cell_angstrom": [10.5, 10.5, 29.0], "elements": "O O Si O O O O O O Si Si O Si Si Si O O O Si O O O Si O O O Si Si O O Si O O O Si O Si O O Si O O O O O Si O Si O Si Si O O Si Si Si O O O O O Si O O O O Si Si O O O O Hf Hf O Hf O O Hf O Hf O O Hf Hf O Hf O Hf O O O O O O Hf O O O O O Hf O Hf O O Hf Hf O O Hf O O O O O O O O O Hf O O O O Hf O O Hf Hf Hf O O Hf O Hf Hf O O O O O Hf O Sn O O O Sn O O O O Ti O O O O O O O Sn Sn O Sn Ti O Sn", "tags": "100001000111110101000100000111101001000111011101100111001001000100101010111212121111222121222211111122111121212122212122121122121111222222221122111111111111111111111111", "positions_angstrom": [[5.291, 4.707, 9.994], [2.27, 1.735, 8.273], [4.449, 5.534, 6.076], [8.019, 7.15, 5.083], [8.524, 3.012, 6.307], [9.666, 5.753, 10.234], [5.318, 6.712, 5.335], [0.569, 9.319, 8.523], [6.514, 10.289, 7.573], [2.108, 0.671, 9.46], [1.394, 7.284, 12.186], [5.959, 8.462, 9.683], [2.974, 10.336, 14.995], [1.761, 10.505, 12.264], [6.81, 8.898, 8.391], [9.039, 2.274, 13.514], [5.598, 1.404, 5.71], [8.335, 9.067, 9.001], [6.651, 0.181, 5.975], [6.735, 7.722, 7.281], [9.37, 0.597, 7.727], [1.564, 9.623, 15.415], [8.494, 4.187, 7.42], [1.124, 5.967, 8.198], [9.398, 8.479, 6.774], [2.342, 7.92, 7.052], [1.857, 1.486, 6.685], [10.393, 2.844, 9.716], [2.607, 0.523, 10.967], [4.388, 4.549, 12.315], [9.415, 1.468, 12.17], [7.057, 4.287, 8.12], [1.816, 3.661, 13.674], [2.818, 5.676, 5.982], [5.484, 4.293, 8.465], [10.708, 3.369, 19.67], [4.62, 2.615, 6.208], [8.17, 0.663, 5.538], [8.886, 5.684, 7.004], [6.379, 8.194, 11.225], [0.338, 0.748, 12.438], [5.351, 6.954, 11.775], [1.88, 10.378, 6.453], [2.684, 6.862, 13.144], [9.372, 2.599, 10.974], [0.722, 5.586, 9.761], [4.791, 5.529, 7.671], [7.531, 8.955, 14.897], [7.855, 7.668, 11.496], [1.972, 9.331, 7.687], [1.638, 6.504, 6.732], [7.06, 4.874, 11.898], [2.692, 0.427, 13.508], [5.523, 5.27, 11.486], [9.27, 1.555, 6.403], [6.573, 7.714, 5.661], [1.622, 6.568, 10.725], [0.367, 1.914, 6.126], [4.869, 4.063, 5.476], [8.274, 0.3, 11.976], [4.868, 2.918, 7.81], [9.285, 6.987, 6.122], [3.149, 9.836, 8.679], [6.241, 1.799, 12.719], [9.59, 3.572, 8.448], [6.321, 9.27, 5.188], [6.83, 0.302, 12.76], [9.541, 9.507, 8.03], [0.549, 1.318, 9.732], [3.066, 2.214, 5.888], [1.049, 3.984, 9.996], [0.346, 6.641, 5.73], [3.67, 1.732, 17.956], [8.916, 4.667, 19.398], [9.109, 3.433, 17.766], [3.69, 0.845, 22.002], [9.926, 8.967, 17.519], [8.94, 9.937, 21.524], [5.553, 9.796, 19.384], [7.188, 7.532, 23.537], [8.941, 9.823, 19.374], [10.59, 0.629, 19.849], [10.636, 5.858, 19.871], [6.9, 7.126, 17.772], [10.689, 6.093, 22.014], [3.686, 4.719, 23.487], [8.943, 3.428, 23.11], [5.205, 8.329, 17.916], [5.441, 8.68, 23.108], [1.972, 5.922, 18.054], [1.941, 7.209, 21.721], [5.438, 1.964, 21.717], [5.44, 7.211, 21.719], [3.687, 9.969, 23.47], [9.123, 9.193, 14.695], [10.82, 7.227, 18.306], [2.05, 8.371, 17.91], [6.635, 7.844, 14.074], [6.928, 10.369, 14.341], [10.702, 8.536, 19.816], [10.688, 7.531, 23.536], [3.69, 6.092, 22.014], [3.79, 0.59, 19.718], [1.963, 4.426, 19.398], [5.621, 0.786, 17.888], [3.707, 3.271, 19.446], [7.189, 6.095, 22.011], [10.676, 1.948, 18.245], [10.693, 2.279, 23.53], [7.362, 8.484, 16.414], [8.94, 8.683, 23.108], [5.299, 3.282, 17.408], [8.945, 4.687, 21.531], [1.944, 1.963, 21.712], [1.935, 9.935, 21.523], [7.242, 0.452, 19.93], [7.192, 9.975, 23.48], [7.403, 8.521, 19.207], [5.445, 9.936, 21.524], [10.694, 4.721, 23.488], [1.962, 9.721, 19.472], [3.69, 2.275, 23.537], [7.13, 3.281, 19.292], [1.896, 3.122, 17.678], [5.435, 4.685, 21.531], [5.439, 3.428, 23.112], [8.487, 4.921, 14.006], [7.19, 4.722, 23.482], [1.469, 3.262, 15.554], [5.404, 4.429, 19.381], [10.292, 10.136, 15.962], [3.704, 5.777, 19.946], [8.938, 7.212, 21.719], [10.692, 0.844, 22.004], [7.19, 2.282, 23.533], [1.94, 8.679, 23.108], [7.19, 0.846, 22.005], [3.692, 7.529, 23.54], [10.689, 9.973, 23.479], [8.941, 1.963, 21.717], [3.695, 8.621, 19.887], [1.85, 0.665, 18.087], [1.942, 3.428, 23.11], [1.94, 4.684, 21.528], [8.782, 4.618, 16.05], [3.373, 1.09, 15.956], [10.717, 4.699, 15.877], [9.044, 6.159, 17.825], [3.224, 5.005, 13.792], [5.966, 9.561, 12.058], [8.844, 0.792, 17.789], [10.771, 1.645, 16.075], [10.495, 6.784, 12.808], [5.186, 4.67, 16.077], [7.684, 2.849, 15.766], [1.528, 8.908, 12.081], [7.008, 5.482, 16.428], [3.297, 4.352, 15.752], [4.576, 6.333, 14.868], [7.114, 5.803, 19.724], [5.067, 5.837, 17.836], [7.277, 3.228, 13.676], [3.606, 7.195, 18.455], [4.108, 9.15, 14.767], [8.823, 6.027, 12.035], [4.83, 7.762, 13.858], [5.628, 3.948, 14.538], [7.206, 2.086, 17.619]]}, "run_times": ["melt and quench of 2 cells with the learned potential PET-MAD, 64 runs (168 atoms): 2,033 to 5,583 s each on 4 vCPUs (AMD EPYC, Intel Xeon).", "r²SCAN relaxation, 127 runs (168 atoms): 109 to 1,089 s each on 16 vCPUs (AMD EPYC, Intel Xeon).", "HSE06 single point, 3 runs (168 atoms): 490 to 1,494 s each on 16 vCPUs (AMD EPYC, Intel Xeon)."]}